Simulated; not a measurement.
{"formula": "FeNi3", "space_group": "P6_3/mmc", "property": "surface energy and work function", "of": {"face": "(1 0 -1 1)", "termination": "FeNi, with 2 Ni at 0.98 Å beneath it as cut"}, "method": {"name": "r²SCAN on a slab", "program": "dft", "known_error": "In our r²SCAN tests on four faces of Fe and Ni, work functions were 0.25 to 1.0 eV too low, and Fe's mean surface energy matched measurement; other magnets' are untested."}, "notes": ["The slab was started in the crystal's magnetic order, and no other was tried at the face.", "The surface stress is rough: in our test on one face of a metal, it went from 0.8 to 1.9 N/m with the mesh and the thickness.", "The moments are sizes, for each element's outermost atoms, however deep those lie. Each is within a sphere whose radius is about 0.4 of its atom's shortest bond, so a change in that bond at the face changes the value by that alone.", "The slab is bare and stoichiometric. A learned potential (PET-OMat) chose its cut and starting positions, from which r²SCAN relaxed it. A reconstruction may have been missed, and no other thickness was tried.", "The remaining notes are on the crystal's structure and ground state.", "r²SCAN puts the magnetic metals Cr, Fe and Co too low in energy beside many of their compounds, so one that has been made can seem unstable, most of all where that element is among its competing phases.", "r²SCAN can give a metal moments that are too large, or that the real one lacks, and can choose the wrong order."], "values": {"surface_energy_J_per_m2": 2.67, "work_function_eV": 4.41, "tensile_surface_stress_averaged_over_directions_N_per_m": 2.1, "outer_atoms_move_out_from_slab_middle_A": {"Fe": -0.14, "Ni": -0.16}, "moment_within_spheres_of_topmost_atoms_μB": {"Ni": 0.88, "Fe": 3.22}, "their_moment_within_spheres_in_the_crystal_μB": {"Ni": 0.81, "Fe": 3.17}}, "structure": {"cell": {"a": 4.977, "c": 4.04}, "sites": [["Fe", "2c", "1/3", "2/3", 0.25], ["Ni", "6h", 0.8352, 0.6704, 0.25]], "relaxed_in": "r²SCAN", "starting_structure": "a calculated one from the Alexandria database", "slab": {"atoms": 32, "thickness_A": 11.8, "surface_cell": {"a": 4.98, "b": 6.41, "gamma": 67.2}}}, "ground_state": {"method": "r²SCAN", "program": "dft", "energy_above_hull_meV_per_atom": 21, "magnetic_order": "ferromagnetic"}, "notes_on_the_results": {"notes": ["The cut breaks 34.0 Fe–Ni (2.49 Å) and 34.0 Ni–Ni (2.46 to 2.47 Å) bonds per nm², for the two new faces together.", "Another cut of this face gives 2.61 J/m².", "The remaining notes are on the crystal's structure and ground state.", "The crystal lies 21 meV per atom above another structure of this formula, a measured one (COD 9013941) in space group Pm-3m."]}, "run_times": {"this_property": ["The learned potential PET-OMat, first guess at the structure, which DFT may not use (8 atoms): 9 s on 4 vCPUs (AMD EPYC).", "The learned potential PET-OMat, screening and relaxations of candidate slabs, 3 runs (at most 96 atoms): from 46 s (1 face) to 71 s (12 faces) on 16 vCPUs, summing to 2.8 min.", "r²SCAN relaxation in a fixed cell, 5 runs (spin-polarised, cell with vacuum, 4 steps): from 42 s (24 atoms, 64 k-points) to 3.0 min (32 atoms, 64 k-points) on 16 vCPUs (Intel Xeon), summing to 10 min.", "r²SCAN single point, 8 runs (spin-polarised): from 10 s (8 atoms, 2,057 k-points) to 2.1 min (32 atoms, 121 k-points, cell with vacuum) on 16 vCPUs, summing to 8.4 min.", "Together these used 5.7 vCPU-hours.", "These runs were for 5 cuts of its faces together."]}}